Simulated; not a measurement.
{"formula": "Sc2Mg3Ga3", "space_group": "Pm", "property": "relaxed structure and formation energy", "method": {"name": "r²SCAN", "program": "dft", "known_error": "On alloys and other crystals with few anions or none in our tests, it missed measured formation enthalpies by 0.05 eV per atom and volumes by 1.5% on average. Its competing phases and elements may have used any of our builds. Put on one zero, their energies agreed within 0.13 meV per atom in nine of ten, but about one magnetic run in fifty ended in another state."}, "notes": ["The hull is built from a list of measured and predicted phases of these elements, in the same method. Most of those were relaxed by a learned potential and then loosely by DFT, which in a few left the potential's cell as it was.", "In our tests the cohesive energies of 22 transition metals missed by 0.4 eV per atom on average, and a compound carries its elements' errors in proportion.", "The states at the Fermi level are averaged over about 0.1 eV.", "A label such as Sc1 counts that element's sites, in the structure's order.", "The formation energy is relative to hcp Sc (ferromagnetic in r²SCAN, unlike the real metal; the moments lower that metal by about 40 meV per Sc atom), hcp Mg and α-Ga.", "Our list of phases has no other structure of this formula, so none was compared."], "structure": {"cell": {"a": 5.877, "b": 4.723, "c": 6.039, "beta": 115.09}, "sites": [["Sc", "1a", 0, 0, 0], ["Sc", "1b", 0.3159, 0.5, 0.7307], ["Mg", "1a", 0.4945, 0, 0.5098], ["Mg", "1a", 0.9822, 0, 0.4998], ["Mg", "1b", 0.7983, 0.5, 0.1982], ["Ga", "1a", 0.5116, 0, 0.0191], ["Ga", "1b", 0.3073, 0.5, 0.2344], ["Ga", "1b", 0.8052, 0.5, 0.6863]], "relaxed_in": "r²SCAN", "before_relaxation": {"source": "a calculated one from the Open Quantum Materials Database", "space_group": "Pm", "cell": {"a": 5.912, "b": 4.779, "c": 6.071, "beta": 116.47}, "sites": [["Sc", "1a", 0, 0, 0], ["Sc", "1b", 0.3327, 0.5, 0.7158], ["Mg", "1a", 0.4981, 0, 0.5026], ["Mg", "1a", 0.9921, 0, 0.5056], ["Mg", "1b", 0.816, 0.5, 0.1987], ["Ga", "1a", 0.511, 0, 0.0146], ["Ga", "1b", 0.3188, 0.5, 0.2142], ["Ga", "1b", 0.8235, 0.5, 0.6871]]}}, "values": {"formation_energy_eV_per_atom": -0.356, "energy_above_hull_meV_per_atom": 70, "cohesive_energy_eV_per_atom": 3.07, "band_gap_eV": 0.0, "states_at_fermi_level_per_eV_per_atom": 0.42, "unenhanced_sommerfeld_coefficient_mJ_per_K2_per_mol_of_atoms": 0.98, "density_g_per_cm3": 4.07, "volume_Å3_per_atom": 18.98, "magnetic_order": "none", "dimensions_of_bonding": 3, "is_polar": true, "nearest_neighbours_Å": {"Mg–Ga": 2.83, "Sc–Ga": 2.87, "Mg–Mg": 2.89}, "neighbours": {"Sc1 and Sc2": "6 Ga at 2.87 to 3.06 Å and 6 Mg at 2.98 to 3.36 Å", "Mg1 and Mg3": "6 Ga at 2.83 to 3.11 Å, 2 Mg at 2.89 to 2.99 Å and 4 Sc at 3.04 to 3.36 Å [anticuboctahedron]", "Mg2": "4 Mg (1 at 2.89, 2 at 2.90 and 1 at 2.99 Å), 4 Sc (1 at 2.98, 2 at 3.01 and 1 at 3.06 Å) and 4 Ga (2 at 2.99, 1 at 3.04 and 1 at 3.35 Å)", "Ga1": "6 Mg at 2.84 to 3.35 Å, 4 Sc (2 at 2.87, 1 at 2.92 and 1 at 2.96 Å) and 2 Ga at 3.17 Å [anticuboctahedron]", "Ga2": "4 Mg (2 at 2.83, 1 at 2.91 and 1 at 2.99 Å), 4 Sc (2 at 2.95, 1 at 2.98 and 1 at 3.06 Å) and 3 Ga (1 at 3.04 and 2 at 3.17 Å)", "Ga3": "6 Mg at 2.90 to 3.11 Å, 4 Sc (1 at 2.90, 2 at 2.94 and 1 at 3.00 Å) and 1 Ga at 3.04 Å"}, "shortest_distances_of_other_pairs_Å": {"Sc–Sc": 3.77}, "lowest_mixture_of_other_formulas": [{"formula": "ScMgGa2", "space_group": "P4/mmm", "share_of_atoms": 0.5, "formation_energy_eV_per_atom": -0.492, "structure_is_from": "Alexandria"}, {"formula": "ScMgGa", "space_group": "P6_3/mmc", "share_of_atoms": 0.375, "formation_energy_eV_per_atom": -0.482, "structure_is_from": "OQMD"}, {"formula": "Mg", "share_of_atoms": 0.125}], "energy_above_that_mixture_meV_per_atom": 70}, "notes_on_the_results": {"notes": ["DFT reaches this structure both by itself and after a learned potential has taken the relaxation's first steps. No distortion of lower symmetry was looked for, except any that an order of spins or orbitals brings, so the crystal may be unstable against one.", "No lower state came from starting with parallel or opposed spins."]}, "run_times": {"relaxation_and_ground_state": ["The learned potential PET-MAD, first guess at the structure, which DFT may not use (8 atoms): 14 s on 4 vCPUs (AMD EPYC).", "r²SCAN single point, 8 runs (8 atoms): from 12 s (216 k-points, light settings) to 23 s (216 k-points, spin-polarised, light settings) on 4 vCPUs (AMD EPYC), summing to 2.3 min.", "r²SCAN single point, 5 runs: from 9 s (8 atoms, 576 k-points) to 13 s (16 atoms, 120 k-points, spin-polarised, light settings) on 16 vCPUs (AMD EPYC), summing to 56 s.", "r²SCAN relaxation (8 atoms, 240 k-points, 6 steps): 15 s on 16 vCPUs (AMD EPYC).", "r²SCAN relaxation (8 atoms, 96 k-points, 5 steps): 19 s on 4 vCPUs (AMD EPYC).", "r²SCAN single point with band energies (8 atoms, 294 k-points, bands at 416 k-points): 15 s on 16 vCPUs (AMD EPYC).", "Together these used 34 vCPU-minutes."]}}